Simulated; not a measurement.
{"material": "amorphous SiO₂/largely crystalline HfO₂ with an oxide layer of 75% Ta and 25% Sr", "family": "dipole layers between amorphous silica and largely crystalline hafnia", "design": {"dopant": "Ta", "codopant": "Sr", "share": 25}, "added_cations_1e14_per_cm2": {"Sr": 1.81, "Ta": 5.44}, "method": "Learned potentials made this structure. NEP89 quenched the two films, and PET-MAD relaxed them, and then, with every mass set to 25 u, melted the middle of the stack at 5000 K, held it at 3200 K for 4.5 ps, cooled it to 1400 K in 9 ps and then to 100 K, and relaxed it. r²SCAN at 500 eV (PAW, Γ point, dipole correction) then relaxed it for up to 12 steps, towards 0.12 eV/Å. Atoms tagged 0 stayed where the potentials put them, and those tagged 2 moved as one body. The undoped stacks' and crystalline oxides' values were calculated beforehand in the DFT code, with the same PAW files. A threshold shift is the vacuum step of a blank, which is the same stack with a layer of HfO₂, less this stack's.", "check_against_measurements": "This method missed its check: for six elements, differences between mean shifts were 0.32 V off, where 0.25 was allowed and predicting no change gives 0.44. That supports a large change's direction, and not its size. The other quantities are unchecked. Measured with Sr alone, in other stacks: the most negative of five caps of unknown dose (Kirsch et al., Applied Physics Letters, 2008), whose shifts were 0.25 to 0.6 V in size (Sivasubramani et al., VLSI Symposium 2007).", "limits": "There is no silicon channel, gate metal or fixed charge, and the layer was put at the interface by hand. The potentials have no explicit long-range electrostatics. PET-MAD's energies favour large dipoles more than r²SCAN's do, so it probably exaggerates differences between layers. The slab's free faces can set its gap. The melt's height is fixed by an assumed volume for each oxide, which the added thickness mostly repeats.", "note": "This is one small glass. Its step scatters from glass to glass by 0.6 to 1.2 V, depending on the layer, so only the mean of many is a prediction. A state's shares are as the DFT code divides it among the atoms, and another division would give other shares.", "zero_of_the_shifts": "The blank only adds HfO₂ to HfO₂, which should shift nothing, yet its vacuum step lies 0.26 ± 0.05 V from that of the stack with no layer, for an unknown cause. So the zero of these shifts is unsure by about that much, and those from the blank were mostly more negative than the measured ones.", "threshold_shift_of_all_cells_V": {"mean": -0.465, "standard_error": 0.065, "cells": 127, "mean_from_the_stack_with_no_layer": -0.205}, "r2SCAN": {"vacuum_step_hafnia_less_silica_eV": -0.226, "slab_gap_eV": 3.911, "highest_filled_state_shares": {"O": 0.94, "Si": 0.0, "Hf": 0.03, "Ta": 0.03, "Sr": 0.0}, "lowest_empty_state_shares": {"O": 0.39, "Si": 0.05, "Hf": 0.06, "Ta": 0.48, "Sr": 0.01}, "threshold_shift_V": -1.401, "largest_force_left_eV_per_angstrom": 0.118, "dopants": {"Sr": {"effective_coordination_number": 5.61, "oxygen_bond_angstrom": 2.546, "share_of_its_oxygens_on_Si": 0.17, "share_of_its_oxygens_on_Hf": 0.5}, "Ta": {"effective_coordination_number": 4.98, "oxygen_bond_angstrom": 1.934, "share_of_its_oxygens_on_Si": 0.15, "share_of_its_oxygens_on_Hf": 0.58}}, "Si_O_Si_bridges": 45, "oxygens_on_one_Si": 6, "O_O_bonds": 0}, "structure_from_the_learned_potentials": {"cell_angstrom": [10.5, 10.5, 30.0], "elements": "O O O Si O Si Si Si O O O O O O Si O Si Si O O O O O O Si O Si O O Si Si Si O Si O O O Si Si O O O O O O O O Si O O O Si O Si O O O O O O Si O Si O Si O Si O Si O Si O O O O O O O Hf O O O O O O Hf Hf Hf O Hf O Hf O O Hf O O O O O O O O O O Hf O O Hf O O O O Hf O Hf Hf O O O O Hf O Hf O O Hf O O O Hf Hf O O Hf Hf Hf Hf O Hf Hf O O Hf O O O O O Ta O O O O O Ta Ta O Sr O O Ta O Sr Ta O O Ta O", "tags": "1010001111111110011110001100010101011111001110111010111000000010011100001121121121221222111112221212112112221122111122222121122111112122222122211111111111111111111111111", "positions_angstrom": [[5.48, 7.459, 11.836], [4.009, 0.845, 5.961], [1.739, 1.469, 12.207], [4.506, 9.771, 6.076], [3.148, 3.468, 6.428], [2.521, 4.906, 7.025], [3.283, 5.762, 9.853], [9.246, 2.948, 9.477], [4.502, 0.637, 12.648], [9.958, 5.821, 11.359], [1.195, 1.159, 15.057], [6.586, 0.143, 16.399], [3.156, 7.377, 10.175], [8.3, 7.6, 12.502], [2.213, 7.898, 15.488], [4.399, 2.02, 8.321], [7.486, 9.611, 6.267], [4.757, 1.086, 9.606], [1.074, 9.027, 15.196], [3.3, 0.806, 10.264], [7.114, 10.192, 12.025], [7.993, 0.663, 6.126], [10.472, 0.589, 6.511], [8.596, 8.468, 5.853], [6.119, 1.012, 12.051], [7.363, 6.102, 10.593], [9.773, 7.464, 6.409], [3.448, 8.718, 5.365], [9.188, 4.302, 8.538], [2.995, 0.479, 11.802], [3.411, 1.947, 7.024], [8.421, 6.083, 11.836], [0.634, 7.739, 5.52], [0.564, 2.606, 11.921], [2.069, 1.305, 7.682], [9.544, 9.914, 13.1], [1.721, 6.817, 12.342], [8.479, 9.209, 12.038], [1.006, 5.467, 11.718], [8.134, 3.088, 10.643], [2.666, 6.396, 6.317], [0.243, 10.16, 8.906], [8.913, 9.046, 10.422], [1.917, 5.12, 10.42], [1.081, 4.052, 12.511], [9.349, 5.873, 6.336], [5.584, 10.152, 9.719], [2.082, 8.0, 11.239], [0.744, 8.11, 10.379], [8.902, 1.745, 8.404], [5.695, 1.831, 10.699], [9.834, 4.478, 7.05], [4.751, 5.395, 10.457], [8.177, 3.121, 12.28], [0.158, 2.688, 10.315], [1.863, 9.152, 7.205], [10.144, 7.732, 7.986], [6.03, 9.548, 5.494], [9.42, 3.087, 6.245], [0.948, 4.583, 7.199], [9.185, 1.55, 6.804], [3.348, 5.159, 8.382], [5.829, 6.62, 10.479], [7.209, 9.273, 7.83], [2.166, 7.961, 6.091], [6.954, 2.181, 12.854], [10.163, 8.723, 9.37], [8.079, 4.716, 12.72], [1.078, 0.036, 7.566], [4.611, 9.432, 7.674], [5.838, 8.989, 8.628], [5.655, 7.423, 9.017], [8.672, 2.373, 18.526], [5.795, 6.021, 14.62], [1.636, 4.26, 24.583], [8.304, 9.688, 18.568], [6.286, 1.448, 18.524], [4.075, 0.75, 24.633], [9.918, 0.667, 19.207], [8.231, 3.949, 20.662], [1.671, 2.513, 22.626], [8.292, 0.752, 20.56], [1.635, 0.76, 24.579], [6.888, 7.754, 24.584], [8.463, 5.829, 19.154], [5.513, 4.254, 23.11], [0.265, 4.256, 23.107], [8.181, 6.003, 24.207], [0.512, 4.2, 20.814], [7.066, 2.394, 20.26], [3.066, 4.371, 20.825], [1.847, 6.018, 20.503], [0.906, 2.301, 18.828], [4.078, 4.252, 24.634], [5.512, 0.752, 23.111], [9.326, 0.755, 24.635], [6.822, 3.133, 16.059], [1.673, 9.504, 22.625], [0.555, 6.126, 18.888], [9.329, 4.254, 24.633], [6.137, 3.871, 18.64], [0.567, 7.652, 21.013], [9.644, 2.507, 22.817], [3.051, 5.475, 18.439], [10.049, 4.448, 17.249], [8.179, 9.502, 24.209], [9.649, 9.508, 22.82], [4.396, 2.502, 22.82], [7.01, 9.529, 20.483], [5.446, 6.25, 19.136], [6.923, 6.005, 22.624], [9.647, 6.005, 22.814], [3.068, 7.574, 20.25], [4.274, 7.888, 18.475], [5.875, 7.801, 21.074], [9.657, 4.199, 19.232], [8.178, 2.504, 24.21], [4.398, 9.501, 22.817], [6.924, 9.499, 22.626], [6.888, 4.256, 24.58], [1.637, 7.753, 24.577], [4.434, 0.671, 19.134], [1.674, 6.001, 22.621], [9.612, 7.676, 19.098], [5.672, 9.38, 18.92], [4.398, 6.002, 22.817], [0.262, 0.758, 23.11], [8.885, 1.29, 15.559], [3.032, 0.739, 20.701], [5.668, 4.338, 21.004], [1.914, 9.393, 20.498], [2.061, 2.511, 20.549], [9.329, 7.753, 24.63], [5.697, 0.76, 20.92], [0.265, 7.754, 23.105], [5.516, 7.752, 23.11], [2.929, 6.002, 24.206], [2.928, 2.504, 24.208], [4.078, 7.752, 24.634], [6.986, 6.084, 20.545], [2.929, 9.501, 24.208], [6.921, 2.503, 22.627], [6.885, 0.753, 24.58], [1.366, 5.202, 17.097], [3.41, 8.019, 14.322], [8.276, 7.884, 20.548], [3.748, 2.651, 19.184], [5.942, 7.776, 16.984], [0.538, 0.784, 20.928], [1.599, 1.667, 16.824], [0.371, 9.33, 19.18], [3.126, 8.099, 16.826], [3.284, 0.945, 17.15], [0.093, 0.483, 17.22], [8.748, 9.205, 15.589], [7.419, 8.925, 16.967], [5.191, 7.461, 13.763], [2.555, 9.404, 11.92], [7.078, 5.472, 16.757], [1.531, 6.438, 15.595], [3.193, 9.584, 18.926], [4.525, 4.444, 19.37], [8.658, 7.473, 17.335], [4.404, 10.375, 15.25], [7.536, 1.768, 16.898], [6.1, 8.857, 14.419], [2.045, 3.468, 16.494], [10.08, 10.358, 14.975], [9.617, 2.418, 12.684]]}, "structure_after_r2SCAN": {"cell_angstrom": [10.5, 10.5, 30.0], "elements": "O O O Si O Si Si Si O O O O O O Si O Si Si O O O O O O Si O Si O O Si Si Si O Si O O O Si Si O O O O O O O O Si O O O Si O Si O O O O O O Si O Si O Si O Si O Si O Si O O O O O O O Hf O O O O O O Hf Hf Hf O Hf O Hf O O Hf O O O O O O O O O O Hf O O Hf O O O O Hf O Hf Hf O O O O Hf O Hf O O Hf O O O Hf Hf O O Hf Hf Hf Hf O Hf Hf O O Hf O O O O O Ta O O O O O Ta Ta O Sr O O Ta O Sr Ta O O Ta O", "tags": "1010001111111110011110001100010101011111001110111010111000000010011100001121121121221222111112221212112112221122111122222121122111112122222122211111111111111111111111111", "positions_angstrom": [[5.44, 7.337, 11.783], [4.009, 0.845, 5.961], [1.726, 1.425, 12.112], [4.506, 9.771, 6.076], [3.148, 3.468, 6.428], [2.521, 4.906, 7.025], [3.25, 5.713, 9.866], [9.233, 2.944, 9.469], [4.448, 0.544, 12.581], [9.923, 5.698, 11.271], [0.94, 0.858, 14.766], [6.218, -0.381, 15.999], [3.084, 7.322, 10.177], [8.252, 7.499, 12.363], [1.889, 7.375, 15.197], [4.399, 2.02, 8.321], [7.486, 9.611, 6.267], [4.733, 1.06, 9.59], [0.94, 8.658, 14.94], [3.273, 0.668, 10.184], [7.006, 10.079, 11.996], [7.993, 0.663, 6.126], [10.472, 0.589, 6.511], [8.596, 8.468, 5.853], [6.07, 0.944, 12.02], [7.338, 5.98, 10.504], [9.773, 7.464, 6.409], [3.448, 8.718, 5.365], [9.188, 4.302, 8.538], [2.948, 0.408, 11.73], [3.411, 1.947, 7.024], [8.393, 5.978, 11.751], [0.634, 7.739, 5.52], [0.528, 2.543, 11.899], [2.069, 1.305, 7.682], [9.497, 9.796, 12.876], [1.627, 6.746, 12.295], [8.386, 9.11, 11.917], [0.957, 5.371, 11.694], [8.095, 3.034, 10.604], [2.666, 6.396, 6.317], [0.243, 10.16, 8.906], [8.792, 8.995, 10.29], [1.91, 5.024, 10.424], [1.041, 3.978, 12.513], [9.349, 5.873, 6.336], [5.612, 10.161, 9.7], [2.001, 7.949, 11.234], [0.668, 8.123, 10.387], [8.902, 1.745, 8.404], [5.612, 1.821, 10.71], [9.834, 4.478, 7.05], [4.729, 5.331, 10.418], [8.143, 3.038, 12.241], [0.14, 2.68, 10.292], [1.863, 9.152, 7.205], [10.144, 7.732, 7.986], [6.03, 9.548, 5.494], [9.42, 3.087, 6.245], [0.948, 4.583, 7.199], [9.185, 1.55, 6.804], [3.348, 5.159, 8.382], [5.823, 6.536, 10.417], [7.209, 9.273, 7.83], [2.166, 7.961, 6.091], [6.934, 2.091, 12.805], [10.118, 8.729, 9.346], [8.045, 4.637, 12.67], [1.078, 0.036, 7.566], [4.611, 9.432, 7.674], [5.838, 8.989, 8.628], [5.655, 7.423, 9.017], [8.257, 1.842, 18.136], [5.466, 5.385, 14.231], [1.176, 3.681, 24.163], [7.863, 9.078, 18.057], [5.857, 0.858, 18.162], [3.615, 0.172, 24.213], [9.479, 0.103, 18.79], [7.803, 3.426, 20.246], [1.211, 1.934, 22.206], [7.856, 0.162, 20.109], [1.175, 0.18, 24.159], [6.428, 7.175, 24.164], [7.993, 5.261, 18.668], [5.052, 3.675, 22.69], [-0.196, 3.677, 22.687], [7.721, 5.424, 23.787], [0.081, 3.652, 20.374], [6.622, 1.853, 19.878], [2.648, 3.789, 20.5], [1.395, 5.446, 20.088], [0.489, 1.765, 18.435], [3.618, 3.674, 24.214], [5.052, 0.173, 22.69], [8.865, 0.176, 24.215], [6.311, 2.572, 15.681], [1.213, 8.925, 22.205], [0.094, 5.615, 18.452], [8.868, 3.676, 24.213], [5.695, 3.267, 18.296], [0.106, 7.075, 20.583], [9.184, 1.928, 22.397], [2.527, 4.855, 18.178], [9.735, 3.874, 16.82], [7.719, 8.923, 23.789], [9.189, 8.929, 22.4], [3.936, 1.923, 22.4], [6.576, 8.965, 20.069], [4.978, 5.618, 18.734], [6.462, 5.426, 22.204], [9.187, 5.426, 22.394], [2.624, 7.022, 19.912], [3.882, 7.328, 18.212], [5.414, 7.204, 20.627], [9.234, 3.66, 18.8], [7.718, 1.925, 23.79], [3.937, 8.922, 22.397], [6.464, 8.92, 22.206], [6.427, 3.678, 24.16], [1.177, 7.174, 24.157], [3.977, 0.092, 18.792], [1.213, 5.422, 22.201], [9.126, 7.131, 18.611], [5.168, 8.863, 18.618], [3.938, 5.423, 22.397], [-0.199, 0.179, 22.69], [8.54, 0.861, 15.332], [2.576, 0.16, 20.336], [5.236, 3.733, 20.611], [1.443, 8.811, 20.084], [1.627, 1.944, 20.174], [8.869, 7.174, 24.21], [5.262, 0.221, 20.534], [-0.196, 7.175, 22.685], [5.056, 7.173, 22.69], [2.468, 5.423, 23.786], [2.467, 1.925, 23.788], [3.617, 7.173, 24.214], [6.556, 5.491, 20.124], [2.469, 8.922, 23.788], [6.461, 1.924, 22.207], [6.424, 0.174, 24.16], [0.976, 4.778, 16.681], [3.263, 7.581, 14.207], [7.814, 7.304, 20.084], [3.265, 2.072, 18.798], [5.53, 7.225, 16.703], [0.078, 0.228, 20.494], [1.336, 1.285, 16.546], [-0.111, 8.765, 18.763], [2.632, 7.249, 16.64], [2.98, 0.443, 16.778], [-0.159, -0.041, 16.829], [8.561, 8.751, 15.189], [7.05, 8.319, 16.369], [5.012, 6.979, 13.633], [2.518, 9.335, 11.933], [6.596, 4.878, 16.449], [1.094, 5.962, 15.082], [2.699, 9.033, 18.509], [4.052, 3.841, 19.021], [8.245, 6.868, 16.79], [4.072, 9.955, 14.911], [7.071, 1.248, 16.558], [6.088, 8.198, 14.42], [1.826, 3.062, 16.206], [9.874, 10.011, 14.841], [9.579, 2.343, 12.637]]}, "run_times": ["melt and quench of 2 cells with the learned potential PET-MAD, 64 runs (169 atoms): 2,132 to 3,980 s each on 4 vCPUs (AMD EPYC, Intel Xeon).", "r²SCAN relaxation, 128 runs (169 atoms): 130 to 752 s each on 16 vCPUs (AMD EPYC, Intel Xeon).", "HSE06 single point, 4 runs (169 atoms): 419 to 652 s each on 16 vCPUs (AMD EPYC)."]}